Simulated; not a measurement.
{"material": "amorphous Zr₉₅La₅ oxynitride with 20% N", "nominal_atomic_percent": {"La": 1.79, "N": 12.85, "O": 51.38, "Zr": 33.98}, "how_its_cells_were_made": "The learned potential PET-MAD-S 1.6 cooled 6 melts of about 99 atoms (starting temperature 4000 to 4400 K) at 88 to 290 K/ps, with its pressure corrected to DFT's, to 45% of their starting temperature, and then to 300 K in a few ps. VASP, in r²SCAN+rVV10 without spin, then relaxed each glass's atoms and volume at 0 K. Springs kept the hot anions from pairing. So fast a quench leaves more disorder than a real glass has, and the composition may really crystallise or unmix.", "cell": "Number 3 of 6. One cell's values scatter about the glass's.", "atoms_in_the_cell": {"La": 2, "N": 12, "O": 49, "Zr": 32}, "structure": {"method": "A learned potential's quench, last relaxed in r²SCAN+rVV10 by our DFT code.", "cubic_cell_side_angstrom": 10.598, "positions_angstrom": {"La": [[0.71, 2.78, 8.97], [4.65, 4.34, 3.07]], "N": [[1.95, 10.24, 4.91], [3.38, 7.37, 7.67], [6.08, 7.57, 6.58], [8.69, 6.04, 6.37], [0.83, 5.07, 9.66], [9.71, 2.13, 7.21], [2.82, 2.52, 3.61], [5.45, 5.14, 8.11], [8.22, 6.01, 2.97], [2.22, 1.91, 6.42], [10.18, 8.13, 4.31], [5.48, 9.57, 8.93]], "O": [[10.33, 10.41, 10.4], [4.28, 10.18, 6.38], [7.05, 0.37, 5.38], [7.86, 10.39, 8.18], [9.96, 0.48, 4.55], [0.33, 1.32, 2.24], [0.84, 3.68, 1.46], [3.33, 5.92, 9.93], [2.8, 9.78, 8.75], [8.35, 7.81, 0.65], [6.2, 7.18, 9.92], [4.64, 1.12, 0.4], [3.93, 2.92, 8.85], [7.73, 0.7, 2.92], [0.52, 9.62, 7.11], [3.42, 7.88, 4.93], [5.77, 9.01, 1.23], [0.42, 7.33, 8.44], [4.73, 6.85, 2.4], [0.55, 5.92, 2.74], [5.08, 2.6, 5.23], [7.44, 0.31, 0.31], [6.23, 4.95, 0.92], [8.19, 8.78, 5.94], [2.86, 5.36, 4.31], [9.37, 5.32, 0.88], [3.17, 8.47, 0.43], [7.18, 8.3, 3.38], [5.73, 1.35, 7.76], [8.48, 5.1, 9.05], [5.85, 5.47, 4.87], [0.15, 3.99, 4.61], [9.57, 9.61, 2.26], [2.31, 10.52, 1.76], [1.23, 7.07, 6.21], [5.88, 2.38, 2.72], [6.55, 3.09, 9.55], [2.14, 1.26, 10.13], [0.71, 4.42, 7.04], [8.5, 7.85, 8.58], [8.62, 2.9, 1.76], [8.37, 3.55, 4.38], [9.11, 2.3, 9.93], [0.51, 7.4, 0.6], [3.37, 3.93, 1.02], [7.3, 3.19, 6.74], [3.34, 4.66, 6.73], [1.9, 8.28, 2.76], [4.63, 10.42, 3.28]], "Zr": [[2.57, 9.02, 6.67], [5.93, 0.52, 1.78], [1.62, 9.88, 10.49], [9.65, 4.31, 2.81], [4.4, 6.43, 6.05], [2.02, 3.71, 5.38], [6.27, 9.71, 6.88], [7.31, 9.17, 9.85], [7.44, 6.77, 4.85], [1.86, 5.9, 8.03], [9.25, 0.92, 1.18], [7.86, 1.8, 8.28], [9.76, 6.62, 9.84], [9.33, 4.0, 6.2], [6.63, 7.0, 1.61], [7.98, 3.94, 0.12], [3.89, 8.7, 2.38], [4.27, 7.93, 9.43], [5.19, 3.31, 7.18], [4.2, 0.79, 9.1], [0.43, 0.79, 6.2], [3.52, 0.97, 4.88], [1.69, 5.45, 0.79], [9.9, 7.88, 6.68], [8.43, 9.75, 4.15], [4.78, 4.39, 10.01], [7.1, 6.31, 7.99], [9.7, 7.43, 2.27], [1.55, 6.97, 4.23], [2.2, 2.16, 1.7], [0.83, 10.09, 3.25], [6.97, 2.14, 4.43]]}}, "density": {"method": "The volume that VASP's r²SCAN+rVV10 gave after the learned potential's quench.", "known_error": "It was 4% from the measured density (root mean square) in 45 oxide glasses and dense films.", "g_per_cm3": 5.79}, "thermal_conductivity": {"method": "Calculated by the harmonic theory of Allen and Feldman, in r²SCAN+rVV10 without spin, by our plane-wave PAW DFT code. That relaxed the cell's atoms again at its volume, to 0.003 eV/Å, and found its force constants by perturbation theory, at 500 eV and Γ. They were interpolated to 4×4×4 wavevectors, with the long-ranged forces of the Born charges. A mode's diffusivity sums its couplings to the others by the heat flux, and we gave that sum's delta function a Gaussian's standard deviation of 1.2 meV, which is four spacings of the lower half of the modes. The modes have Bose–Einstein statistics, and the structure is frozen at every temperature. Anharmonicity, the long free paths of sound waves, any electrons' heat and a film's interfaces are left out.", "known_error": "It usually reads low, and it failed its check on films. For about 55 bulk oxide glasses at room temperature, it gave a median 0.8 of the measured value, and 0.65 to 1.1 for eight in ten. About a quarter of those were measured as diffusivities, which we multiplied by our own heat capacities. For 19 oxide and nitride films the median was 0.8 too, but that range was 0.5 to 1.6, and it predicted the changes between one laboratory's films no better than assuming none. In–Zn and In–Ga–Zn oxides read 0.45 to 0.75, and no oxide of Hf or Zr could be checked. Other temperatures are nearly unchecked, and the cold values can be much lower still, as Si₃N₄'s was at 100 K.", "at_300_k_w_per_m_k": 0.978, "along_x_y_and_z_at_300_k_w_per_m_k": [0.949, 0.964, 1.02], "by_temperature_w_per_m_k": {"100 K": 0.463, "150 K": 0.664, "200 K": 0.808, "250 K": 0.908, "300 K": 0.978, "400 K": 1.06, "500 K": 1.11, "600 K": 1.14}}, "dielectric_response": {"method": "Perturbation theory in r²SCAN+rVV10 by our DFT code, on a shifted 2×2×2 mesh, with the ions' part from the harmonic modes at Γ. One soft mode can dominate that part in a cell.", "known_error": "These weren't themselves checked against measurements. In 356 oxide cells both constants were a median 2% above those of a method in VASP, whose static constant erred by about 25% against measured oxides. That one was 1.6 to 1.8 times too high for five of nine films with much La or Zr, and only 0.4 to 0.6 of the four highest measured constants, those of Nb₂O₅, SrTa₂O₆, LaLuO₃ and a bismuth borate.", "electronic_dielectric_constant": 5.52, "static_dielectric_constant": 25.4, "mean_born_charges_e": {"La": 4.36, "N": -3.37, "O": -2.67, "Zr": 5.09}}, "notes_on_the_results": {"remarks": ["3 of the 6 melts showed Bragg peaks at first, and ended amorphous only when cooled again, faster."]}, "run_times": ["r²SCAN+rVV10 relaxation, perturbation theory with a field and Allen–Feldman sums in our DFT code (95 atoms): 393 s on 16 vCPUs (AMD EPYC)."]}